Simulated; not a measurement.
{"formula": "Ba2Pd6AlAs", "space_group": "R-3m", "property": "electric field gradients and quadrupole couplings", "method": {"name": "r²SCAN", "program": "dft", "known_error": "In our tests on 74 crystals, 83 quadrupole couplings of various elements lay typically 10% from the measured ones, and within 25% four times in five, though small ones can be far off."}, "notes": ["The gradients are for atoms at rest. Vzz is the tensor's principal value of largest size. A coupling is the size of eQVzz/h, for the isotope's tabulated quadrupole moment Q (Stone, IAEA, INDC(NDS)-0833, 2021)."], "caution": "Some of these results are doubtful; see the notes after them.", "structure": {"cell": {"a": 6.682, "c": 17.016}, "sites": [["Ba", "6c", 0, 0, 0.2838], ["Pd", "18h", 0.1356, 0.8644, 0.1142], ["Al", "3a", 0, 0, 0], ["As", "3b", 0, 0, 0.5]], "relaxed_in": "r²SCAN", "starting_structure": "a calculated one from the Alexandria database"}, "values": {"sites": {"Ba": {"Vzz_1e21_V_per_m2": -5.15, "asymmetry": 0.0, "isotope": "137Ba", "quadrupole_coupling_size_MHz": 29.4, "highest_NQR_line_MHz": 14.7}, "Pd": {"Vzz_1e21_V_per_m2": null}, "Al": {"Vzz_1e21_V_per_m2": -5.64, "asymmetry": 0.0, "isotope": "27Al", "quadrupole_coupling_size_MHz": 20.0, "highest_NQR_line_MHz": 5.99}, "As": {"Vzz_1e21_V_per_m2": 2.51, "asymmetry": 0.0, "Vzz_axis": "along c", "isotope": "75As", "quadrupole_coupling_size_MHz": 18.9, "highest_NQR_line_MHz": 9.44}}}, "ground_state": {"method": "r²SCAN", "program": "dft", "energy_above_hull_meV_per_atom": 68, "magnetic_order": "none"}, "notes_on_the_results": {"notes": ["In 10²¹ V/m², Vzz comes out as −10.9 (asymmetry 0.79) at Pd. That isn't given as a value, since it's what is left of large parts that cancel, on which our codes have disagreed.", "By Löwdin's projections, As's p orbital along the axis of Vzz holds 1.28 electrons, and the two across it 1.26 each on average. These counts move charge from anions to cations, so they compare only between sites with like neighbours, and to about 0.03 electron. In our tests an imbalance of under 0.2 electron followed the gradient poorly.", "At Ba and Al, a coarser mesh of k-points may change the gradient by up to a quarter, or by 0.04 × 10²¹ V/m² where it is small.", "The remaining notes are on the crystal's structure and ground state.", "The ground state's bands, in r²SCAN, touch or overlap only slightly, and that functional can close a real gap."]}, "run_times": {"this_property": ["r²SCAN single point with electric field gradients, 2 runs (10 atoms): 13 s (1,024 k-points) and 14 s (12×12×12 k-mesh) on 16 vCPUs (AMD EPYC).", "r²SCAN single point (10 atoms, 432 k-points): 31 s on 4 vCPUs (AMD EPYC).", "Together these used 9.3 vCPU-minutes."]}}